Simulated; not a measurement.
{"subject": "Diffusion of Ni along the coincidence interface of Rh(111) with O-terminated α-quartz SiO2(0001)", "series": ["Solutes and the host's own atoms diffusing along the coincidence interface of Rh(111) with O-terminated α-quartz SiO2(0001), in which the moving element changes", "Diffusion of Ni along interfaces of Rh (fcc), in which the liner or cap changes"], "method": "Plane-wave PAW r²SCAN, at a cutoff of 540 eV, with no spin–orbit coupling, zero-point energy, tunnelling or entropy. The periodic cell has 160 sites and one defect, 9.7 Å from its images. Its size is fixed, as are the atoms at its second interface, 14.8 Å away through the Rh and 11.1 Å on the other side. The perfect crystal's cell has 108 sites, and meshes that are about as dense. A learned potential proposed the defect's forms and the hops between them, some of several atoms at once, from 4.5 Å into the Rh, where heights are negative, to 1.0 Å beyond the interface. The guest wasn't tried on the sites of the SiO2 or inside that, where it may lie lower. An optimiser of ours then relaxed on r²SCAN's forces the forms that might be lowest, and the forms and saddles of the lowest routes, aiming at 0.03 eV/Å, on 6 k-points and with a Gaussian smearing of 0.25 eV. It passed by those of the host's hops that the potential, corrected by the case's DFT results, put about 0.3 eV or more under their route's top. For some lesser hop it found only a path that stays under the route's top, and no saddle. Hops in which atoms pass from site to site in a ring round the cell were left out. Each relaxed hop was traced from end to end, in steps that move no atom by more than about 1 Å, so a short one may have no points but its ends and its top. No frequencies were calculated. Each energy is a single point on 28 k-points, with a search for lower electronic states, extrapolated from a smearing of 0.15 eV. There the program solves a few k-points and interpolates to the rest, and the search's trials take a coarser mesh. The other methods are such single points on r²SCAN's deciding structures, on 28 k-points, scaled to their own volume of Rh: PBEsol (510 eV, lengths × 0.9943) and RPBE (510 eV, lengths × 1.0142). Lengths, charges and moments are r²SCAN's. A route is a chain of hops that carries Ni on without end, at least partly along the named direction, and its migration barrier is its highest point over that defect's lowest form. A guest and its vacancy or extra atom travel together, within about half the cell's width, so routes on which they part are left out. Each activation energy counts from the lowest state in its own cell, so where the interface binds the mover it can have a higher one than the crystal and still carry more. An activation energy adds the cost of forming that defect from the lowest state of Ni in the same cell, with the host's atoms taken from or given to the perfect crystal.", "known_errors": "In random cases without a gap, a second search, twice as hard and on another potential, changed the easiest direction's value by 0.03 eV on average (2% of the mean value), and by over 0.1 eV in 4 of 32, and the other direction's by 0.02 eV on average (1% of the mean value), and by over 0.1 eV in 3 of 32. In tests, mostly of metals' grain boundaries, a new search in a cell of about twice the area changed the easiest direction's value by 0.15 eV on average (8% of the mean value), and by over 0.1 eV in 7 of 12, and the other direction's by 0.13 eV on average (6% of the mean value), and by over 0.1 eV in 3 of 11. One ordered boundary or interface at 0 K isn't a real one, which is more disordered and has many routes.", "lab_check": "This sort missed its lab check, of activation energies along wires' interfaces. Differences between liners or caps were off by 0.39 eV, or 128% of their measured size. Real liners and caps are often amorphous, and ours are crystals.", "clean_interface": {"method": "r²SCAN", "surface_cells_of_wire_and_partner": [13, 4], "angle_between_their_shortest_lattice_vectors_deg": 13.9, "wire_strain_percent": 0, "partner_principal_strains_percent": [-1.5, -1.5], "wire_thickness_A": 14.8, "partner_thickness_A": 11.1, "wire_atoms_in_a_full_layer": 13, "wire_atoms_added_at_the_interface": 1, "wires_outer_layers": [{"atoms": 1, "spacing_from_the_partners_first_layer_A": -0.61}, {"atoms": 13, "spacing_from_the_partners_first_layer_A": 1.71}], "pairs_across_the_interface": {"Rh-O": {"shortest_A": 1.97, "within_2.5_A": {"pairs_per_nm2": 20.9, "mean_A": 2.13}}, "Rh-Si": {"shortest_A": 2.73, "within_3.04_A": {"pairs_per_nm2": 3.7, "mean_A": 2.9}}}, "work_of_parting_one_layer_within_the_wire_J_m2": 4.72, "found_by": "learned potentials' searches over translations and the number of the wire's atoms, with the lowest forms relaxed in r²SCAN. The orientation and termination were chosen, and the interface was kept sharp."}, "in_the_perfect_crystal": [{"defect": "Ni on a site", "searched": {"PET-MAD": {"starts": 5, "forms": 1}, "r²SCAN": {"forms": 1}}, "forms": [{"form": "A", "Ni": {"neighbours_A": {"Rh": [2.67, 2.67, 2.67, 2.67, 2.67, 2.67, 2.67, 2.67, 2.67, 2.67, 2.67, 2.67]}, "next_atom_beyond_those_A": 3.79, "Voronoi_volume_A3": 13.4, "from_the_nearest_Rh_site_A": 0.0, "Bader_charge_e": 0.27, "moment_muB": 0.87}, "over_the_lowest_form_eV": {"r²SCAN": 0.0}}], "lowest_form_over_the_lowest_state_of_Ni_here_eV": {"r²SCAN": 0.0, "PBEsol": 0.0, "RPBE": 0.0}}, {"defect": "Ni in place of Rh, with one Rh vacancy", "searched": {"PET-MAD": {"starts": 20, "forms": 4, "paths": 9}, "r²SCAN": {"forms": 4, "paths": 2}}, "forms": [{"form": "A", "Ni": {"neighbours_A": {"Rh": [2.66, 2.66, 2.66, 2.67, 2.67, 2.67, 2.67, 2.67, 2.67, 2.67, 2.69, 2.69]}, "next_atom_beyond_those_A": 3.79, "Voronoi_volume_A3": 13.5, "from_the_nearest_Rh_site_A": 0.0, "Bader_charge_e": 0.25, "moment_muB": 0.81}, "emptiest_Rh_site_before_it_was_emptied": {"neighbours_A": {"Rh": [2.69, 2.69, 2.69, 2.69, 2.69, 2.69, 2.69, 2.69, 2.69, 2.69, 2.69, 2.69]}, "next_atom_beyond_those_A": 3.8, "Voronoi_volume_A3": 13.7}, "nearest_atom_to_that_site_now_A": 2.64, "Ni_to_that_A": 4.65, "over_the_lowest_form_eV": {"r²SCAN": 0.0}}, {"form": "B", "Ni": {"neighbours_A": {"Rh": [2.66, 2.66, 2.66, 2.66, 2.67, 2.67, 2.67, 2.67, 2.67, 2.67, 2.69, 2.69]}, "next_atom_beyond_those_A": 3.79, "Voronoi_volume_A3": 13.5, "from_the_nearest_Rh_site_A": 0.01, "Bader_charge_e": 0.28, "moment_muB": 0.91}, "emptiest_Rh_site_before_it_was_emptied": {"neighbours_A": {"Rh": [2.69, 2.69, 2.69, 2.69, 2.69, 2.69, 2.69, 2.69, 2.69, 2.69, 2.69, 2.69]}, "next_atom_beyond_those_A": 3.8, "Voronoi_volume_A3": 13.7}, "nearest_atom_to_that_site_now_A": 2.64, "Ni_to_that_A": 5.36, "over_the_lowest_form_eV": {"r²SCAN": 0.01}}, {"form": "C", "Ni": {"neighbours_A": {"Rh": [2.63, 2.63, 2.63, 2.63, 2.65, 2.65, 2.68, 2.68, 2.68, 2.68, 2.71]}, "next_atom_beyond_those_A": 3.74, "Voronoi_volume_A3": 14.3, "from_the_nearest_Rh_site_A": 0.03, "Bader_charge_e": 0.25, "moment_muB": 0.79}, "emptiest_Rh_site_before_it_was_emptied": {"neighbours_A": {"Rh": [2.69, 2.69, 2.69, 2.69, 2.69, 2.69, 2.69, 2.69, 2.69, 2.69, 2.69, 2.69]}, "next_atom_beyond_those_A": 3.8, "Voronoi_volume_A3": 13.7}, "nearest_atom_to_that_site_now_A": 2.63, "Ni_to_that_A": 2.65, "over_the_lowest_form_eV": {"r²SCAN": 0.05}}], "lowest_form_over_the_lowest_state_of_Ni_here_eV": {"r²SCAN": 1.8, "PBEsol": 2.03, "RPBE": 1.68}, "main_hops": [{"hop": 1, "between_forms": ["C", "C"], "atoms_that_move_A": [["Ni", 2.62]], "Ni_at_the_top": {"neighbours_A": {"Rh": [2.41, 2.41, 2.41, 2.41, 2.91, 2.91, 2.91, 2.91]}, "next_atom_beyond_those_A": 3.53, "Voronoi_volume_A3": 16.7, "Bader_charge_e": 0.37, "moment_muB": 1.08}, "top_over_its_two_ends_eV": {"r²SCAN": [1.12, 1.12]}, "top_over_the_lowest_form_eV": {"r²SCAN": 1.16}}, {"hop": 2, "between_forms": ["C", "C"], "atoms_that_move_A": [["Rh", 2.58]], "Rh_at_the_top": {"neighbours_A": {"Ni": [2.38], "Rh": [2.44, 2.47, 2.54, 2.78, 2.78, 3.04, 3.04]}, "next_atom_beyond_those_A": 3.4, "Voronoi_volume_A3": 17.1, "Bader_charge_e": 0.05, "moment_muB": 0.38}, "top_over_its_two_ends_eV": {"r²SCAN": [1.59, 1.59]}, "top_over_the_lowest_form_eV": {"r²SCAN": 1.63}}], "lowest_route_in_any_direction": {"hops_in_a_repeat": 4, "repeat_A": 2.69, "highest_hop": 2, "migration_barrier_eV": {"r²SCAN": 1.63, "PBEsol": 1.74, "RPBE": 1.52}}}, {"defect": "Ni as an interstitial, or on a site beside an interstitial Rh atom", "not_calculated": "The learned potential put this defect's forms, and any routes that it found, over 1 eV above another's."}], "at_the_interface": [{"defect": "Ni on a site", "searched": {"PET-MAD": {"starts": 42, "forms": 26}, "r²SCAN": {"forms": 8}}, "forms": [{"form": "A", "Ni": {"height_A": 1.32, "neighbours_A": {"O": [1.92, 1.97, 2.02, 2.07]}, "next_atom_beyond_those_A": 2.42, "Voronoi_volume_A3": 11.8, "from_the_nearest_Rh_site_A": 0.07, "Bader_charge_e": 1.06, "moment_muB": 1.25}, "over_the_lowest_form_eV": {"r²SCAN": 0.0}}], "lowest_form_over_the_lowest_state_of_Ni_here_eV": {"r²SCAN": 0.0, "PBEsol": 0.01, "RPBE": 0.1}}, {"defect": "Ni in place of Rh, with one Rh vacancy", "searched": {"PET-MAD": {"starts": 292, "forms": 334, "paths": 442}, "r²SCAN": {"forms": 65, "paths": 21, "further_tops_looked_at": 21}}, "forms": [{"form": "A", "Ni": {"height_A": -1.0, "neighbours_A": {"O": [1.95]}, "next_atom_beyond_those_A": 2.56, "Voronoi_volume_A3": 12.8, "from_the_nearest_Rh_site_A": 0.04, "Bader_charge_e": 0.49, "moment_muB": 0.98}, "emptiest_Rh_site_before_it_was_emptied": {"height_A": 1.38, "neighbours_A": {"O": [1.97, 2.06, 2.07, 2.1]}, "next_atom_beyond_those_A": 2.46, "Voronoi_volume_A3": 12.4}, "nearest_atom_to_that_site_now_A": 1.88, "Ni_to_that_A": 3.36, "host_atoms_well_off_their_sites": 1, "over_the_lowest_form_eV": {"r²SCAN": 0.0}}, {"form": "B", "Ni": {"height_A": -0.9, "neighbours_A": {"O": [2.03]}, "next_atom_beyond_those_A": 2.65, "Voronoi_volume_A3": 14.9, "from_the_nearest_Rh_site_A": 0.18, "Bader_charge_e": 0.52, "moment_muB": 1.06}, "emptiest_Rh_site_before_it_was_emptied": {"height_A": -1.0, "neighbours_A": {"O": [2.17]}, "next_atom_beyond_those_A": 2.61, "Voronoi_volume_A3": 13.4}, "nearest_atom_to_that_site_now_A": 2.48, "Ni_to_that_A": 2.55, "host_atoms_well_off_their_sites": 3, "over_the_lowest_form_eV": {"r²SCAN": 0.88}}, {"form": "C", "Ni": {"height_A": -0.8, "neighbours_A": {"O": [2.01]}, "next_atom_beyond_those_A": 2.62, "Voronoi_volume_A3": 13.9, "from_the_nearest_Rh_site_A": 0.13, "Bader_charge_e": 0.51, "moment_muB": 1.05}, "emptiest_Rh_site_before_it_was_emptied": {"height_A": -1.06, "neighbours_A": {"Rh": [2.46, 2.57, 2.61, 2.62, 2.64, 2.64, 2.66, 2.66, 2.68, 2.75], "O": [2.82, 2.99, 3.19]}, "next_atom_beyond_those_A": 3.69, "Voronoi_volume_A3": 13.6}, "nearest_atom_to_that_site_now_A": 1.97, "Ni_to_that_A": 2.65, "host_atoms_well_off_their_sites": 1, "over_the_lowest_form_eV": {"r²SCAN": 1.12}}, {"form": "D", "Ni": {"height_A": -0.89, "neighbours_A": {"O": [2.07]}, "next_atom_beyond_those_A": 2.63, "Voronoi_volume_A3": 14.9, "from_the_nearest_Rh_site_A": 0.1, "Bader_charge_e": 0.51, "moment_muB": 1.06}, "emptiest_Rh_site_before_it_was_emptied": {"height_A": -0.73, "neighbours_A": {"O": [2.08, 2.11]}, "next_atom_beyond_those_A": 2.65, "Voronoi_volume_A3": 13.0}, "nearest_atom_to_that_site_now_A": 1.87, "Ni_to_that_A": 2.79, "host_atoms_well_off_their_sites": 1, "over_the_lowest_form_eV": {"r²SCAN": 1.12}}, {"form": "E", "Ni": {"height_A": -1.06, "neighbours_A": {"Rh": [2.4, 2.52, 2.57, 2.59, 2.61, 2.62, 2.64, 2.65, 2.78], "O": [2.81, 2.96]}, "next_atom_beyond_those_A": 3.44, "Voronoi_volume_A3": 14.5, "from_the_nearest_Rh_site_A": 0.05, "Bader_charge_e": 0.25, "moment_muB": 0.46}, "emptiest_Rh_site_before_it_was_emptied": {"height_A": -0.89, "neighbours_A": {"O": [2.26, 2.84, 3.05], "Rh": [2.64, 2.64, 2.64, 2.65, 2.68, 2.71, 2.71, 2.73, 2.74]}, "next_atom_beyond_those_A": 3.26, "Voronoi_volume_A3": 13.5}, "nearest_atom_to_that_site_now_A": 2.59, "Ni_to_that_A": 2.61, "over_the_lowest_form_eV": {"r²SCAN": 1.29}}], "lowest_form_over_the_lowest_state_of_Ni_here_eV": {"r²SCAN": 0.72, "PBEsol": 0.0, "RPBE": 0.0}, "main_hops": [{"hop": 1, "between_forms": ["C", "E"], "atoms_that_move_A": [["Ni", 2.62], ["O", 0.97]], "Ni_at_the_top": {"height_A": -0.82, "neighbours_A": {"Rh": [2.38, 2.38, 2.47, 2.52, 2.77], "O": [2.41, 2.78]}, "next_atom_beyond_those_A": 3.07, "Voronoi_volume_A3": 15.9, "Bader_charge_e": 0.48, "moment_muB": 1.12}, "top_over_its_two_ends_eV": {"r²SCAN": [0.92, 0.75]}, "top_over_the_lowest_form_eV": {"r²SCAN": 2.04}}, {"hop": 2, "between_forms": ["one that isn't listed", "one that isn't listed"], "atoms_that_move_A": [["Rh", 2.59]], "Rh_at_the_top": {"height_A": -0.89, "neighbours_A": {"O": [2.11], "Rh": [2.45, 2.46], "Ni": [2.53]}, "next_atom_beyond_those_A": 2.85, "Voronoi_volume_A3": 17.9, "Bader_charge_e": 0.34, "moment_muB": 0.79}, "top_over_the_lowest_form_eV": {"r²SCAN": 2.09}}, {"hop": 3, "between_forms": ["D", "B"], "atoms_that_move_A": [["Rh", 2.52]], "Rh_at_the_top": {"height_A": -0.67, "neighbours_A": {"O": [1.99]}, "next_atom_beyond_those_A": 2.44, "Voronoi_volume_A3": 16.6, "Bader_charge_e": 0.5, "moment_muB": 1.26}, "top_over_its_two_ends_eV": {"r²SCAN": [1.03, 1.26]}, "top_over_the_lowest_form_eV": {"r²SCAN": 2.15}}, {"hop": 4, "between_forms": ["one that isn't listed", "one that isn't listed"], "atoms_that_move_A": [["Rh", 2.57]], "Rh_at_the_top": {"height_A": -1.08, "neighbours_A": {"O": [2.02], "Ni": [2.38], "Rh": [2.41, 2.57, 2.64, 2.67]}, "next_atom_beyond_those_A": 3.0, "Voronoi_volume_A3": 16.0, "Bader_charge_e": 0.32, "moment_muB": 0.62}, "top_over_the_lowest_form_eV": {"r²SCAN": 2.15}}], "lowest_route_along_[-101]": {"hops_in_a_repeat": 24, "repeat_A": {"[-101]": 2.69, "[1-21]": 9.31}, "highest_hop": 4, "migration_barrier_eV": {"r²SCAN": 2.15, "PBEsol": 2.91, "RPBE": 2.48}}, "lowest_route_along_[1-21]": {"hops_in_a_repeat": 24, "repeat_A": {"[-101]": 2.69, "[1-21]": 9.31}, "highest_hop": 4, "migration_barrier_eV": {"r²SCAN": 2.15, "PBEsol": 2.91, "RPBE": 2.48}}}, {"defect": "Ni as an interstitial, or on a site beside an interstitial Rh atom", "searched": {"PET-MAD": {"starts": 313, "forms": 123, "paths": 541}, "r²SCAN": {"forms": 15, "paths": 2, "further_tops_looked_at": 10}}, "forms": [{"form": "A", "Ni": {"height_A": 1.06, "neighbours_A": {"O": [1.8, 1.85, 2.07]}, "next_atom_beyond_those_A": 2.39, "Voronoi_volume_A3": 11.6, "from_the_nearest_Rh_site_A": 2.29, "Bader_charge_e": 0.81, "moment_muB": 0.06}, "host_atoms_well_off_their_sites": 1, "over_the_lowest_form_eV": {"r²SCAN": 0.0}}, {"form": "B", "Ni": {"height_A": 0.96, "neighbours_A": {"O": [1.77, 1.83]}, "next_atom_beyond_those_A": 2.12, "Voronoi_volume_A3": 12.9, "from_the_nearest_Rh_site_A": 1.82, "Bader_charge_e": 0.8, "moment_muB": 0.26}, "host_atoms_well_off_their_sites": 4, "over_the_lowest_form_eV": {"r²SCAN": 1.22}}], "lowest_form_over_the_lowest_state_of_Ni_here_eV": {"r²SCAN": 0.58, "PBEsol": 0.59, "RPBE": 0.81}, "main_hops": [{"hop": 1, "between_forms": ["B", "one that isn't listed"], "atoms_that_move_A": [["Ni", 1.94], ["O", 1.03]], "Ni_at_the_top": {"height_A": 0.97, "neighbours_A": {"O": [1.75, 1.83]}, "next_atom_beyond_those_A": 2.13, "Voronoi_volume_A3": 12.8, "Bader_charge_e": 0.86, "moment_muB": 0.69}, "top_over_the_lowest_form_eV": {"r²SCAN": 1.23}}, {"hop": 2, "between_forms": ["A", "B"], "atoms_that_move_A": [["Ni", 2.99], ["O", 1.36], ["O", 1.2]], "Ni_at_the_top": {"height_A": 1.13, "neighbours_A": {"O": [1.75, 1.83]}, "next_atom_beyond_those_A": 2.31, "Voronoi_volume_A3": 13.6, "Bader_charge_e": 0.9, "moment_muB": 0.9}, "top_over_its_two_ends_eV": {"r²SCAN": [1.3, 0.08]}, "top_over_the_lowest_form_eV": {"r²SCAN": 1.3}}], "lowest_route_along_[-101]": {"hops_in_a_repeat": 4, "repeat_A": {"[-101]": 9.41, "[1-21]": 2.33}, "highest_hop": 2, "migration_barrier_eV": {"r²SCAN": 1.3, "PBEsol": 1.38, "RPBE": 1.09}}, "lowest_route_along_[1-21]": {"hops_in_a_repeat": 4, "repeat_A": {"[-101]": 9.41, "[1-21]": 2.33}, "highest_hop": 2, "migration_barrier_eV": {"r²SCAN": 1.3, "PBEsol": 1.38, "RPBE": 1.09}}}], "result": {"in the perfect crystal": {"carried_in_r²SCAN_by": "Ni in place of Rh, with one Rh vacancy", "activation_energy_eV": {"r²SCAN": 3.44, "PBEsol": 3.77, "RPBE": 3.19}}, "along [-101]": {"carried_in_r²SCAN_by": "Ni as an interstitial, or on a site beside an interstitial Rh atom", "activation_energy_eV": {"r²SCAN": 1.88, "PBEsol": 1.97, "RPBE": 1.89}}, "along [1-21]": {"carried_in_r²SCAN_by": "Ni as an interstitial, or on a site beside an interstitial Rh atom", "activation_energy_eV": {"r²SCAN": 1.88, "PBEsol": 1.97, "RPBE": 1.89}}, "segregation_energy_eV_negative_if_bound": {"r²SCAN": -1.13, "PBEsol": -0.81, "RPBE": -0.96}, "easiest_top_over_the_lowest_state_in_the_perfect_crystal_eV": {"r²SCAN": 0.75, "PBEsol": 1.17, "RPBE": 0.93}, "easiest_direction_less_the_perfect_crystal_eV": {"r²SCAN": -1.56, "PBEsol": -1.8, "RPBE": -1.3}, "agreement": "The methods agree on the sign. In r²SCAN, PBEsol and RPBE the activation energy is lower along the interface. They span 0.50 eV, or 28% of the largest.", "with_the_segregation_energy_counted": {"about": "That difference plus the segregation energy is the change in the activation energy of the flux of Ni, while it's dilute and in equilibrium with the perfect crystal. A strongly bound one soon fills its sites, and then gains less.", "easiest_direction_less_the_perfect_crystal_eV": {"r²SCAN": -2.69, "PBEsol": -2.61, "RPBE": -2.27}, "agreement": "The methods agree on the sign. In r²SCAN, PBEsol and RPBE that flux has a lower activation energy along the interface. They span 0.42 eV, or 16% of the largest."}, "log10_rates": {"about": "The common logarithm of (kT/h) exp(−E/kT), per second, with that activation energy as E. The prefactor is assumed, and entropies and correlation are left out, so it may be off by a few powers of ten.", "at_100_C": {"easiest direction": {"r²SCAN": -12.5, "PBEsol": -13.7, "RPBE": -12.6, "spread": 1.2}, "perfect crystal": {"r²SCAN": -33.6, "PBEsol": -38.0, "RPBE": -30.2, "spread": 7.8}}, "at_400_C": {"easiest direction": {"r²SCAN": -0.9, "PBEsol": -1.6, "RPBE": -1.0, "spread": 0.7}, "perfect crystal": {"r²SCAN": -12.6, "PBEsol": -15.1, "RPBE": -10.7, "spread": 4.4}}}}, "structures": {"of": "Ni as an interstitial, or on a site beside an interstitial Rh atom, at the interface, relaxed in r²SCAN", "cell_A": [[9.4058, 2.3273, 0.0], [-6.7184, 6.982, 0.0], [1.2485, 0.1723, 25.9086]], "interface_at_z_A": 12.95, "symbols": "Si Si Si Si O O O O O O O O Rh Rh Rh Rh Rh Rh Rh Rh Rh Rh Rh Rh Rh O O O O O O O O Si Si Si Si O O O O O O O O Si Si Si Si O O O O O O O O Si Si Si Si O O O O O O O O Si Si Si Si O O O O O O O O Rh Rh Rh Rh Rh Rh Rh Rh Rh Rh Rh Rh Rh Rh Rh Rh Rh Rh Rh Rh Rh Rh Rh Rh Rh Rh Rh Rh Rh Rh Rh Rh Rh Rh Rh Rh Rh Rh Rh Rh Rh Rh Rh Rh Rh Rh Rh Rh Rh Rh Rh Rh Rh Rh Rh Rh Rh Rh Rh Rh Rh Rh Rh Rh Rh Rh Rh Rh Rh Rh Rh Rh Rh Rh Rh Rh Rh Rh Rh Ni", "lowest_form_A": [[6.76, 2.8, 22.11], [3.54, 5.82, 22.06], [2.09, 1.31, 22.21], [-1.37, 5.14, 22.06], [6.55, 1.61, 23.21], [3.37, 4.38, 22.75], [-4.51, 6.91, 23.08], [-1.42, 3.8, 22.94], [-1.53, 6.42, 23.09], [1.36, 2.38, 23.24], [3.61, 6.9, 23.31], [6.4, 4.16, 22.87], [-2.98, 6.44, 24.56], [2.43, 1.87, 24.94], [1.06, 4.14, 24.84], [-0.33, 6.39, 24.82], [5.12, 1.81, 24.82], [3.71, 4.15, 24.73], [2.33, 6.46, 24.86], [1.05, 8.77, 24.84], [6.4, 4.16, 24.82], [5.03, 6.44, 24.83], [3.72, 8.83, 24.82], [-0.25, 1.8, 24.83], [-1.66, 4.07, 24.86], [5.14, 1.38, 13.72], [1.55, 4.06, 14.13], [9.46, 1.65, 14.03], [5.49, 6.01, 13.67], [0.44, 6.53, 14.11], [4.05, 3.69, 13.68], [-3.66, 6.25, 14.31], [8.16, 4.04, 14.04], [1.27, 5.44, 14.96], [4.5, 2.55, 14.72], [-3.58, 4.7, 14.85], [8.96, 2.88, 14.89], [5.64, 3.13, 15.69], [2.68, 6.05, 15.39], [0.76, 1.54, 15.48], [-1.94, 4.68, 15.34], [0.44, 4.99, 16.29], [3.37, 1.82, 15.63], [5.09, 6.56, 16.2], [8.12, 2.41, 16.18], [6.65, 2.55, 16.8], [3.61, 6.14, 16.7], [2.04, 1.52, 16.5], [-1.06, 4.67, 16.76], [-0.57, 8.06, 17.23], [3.56, 4.73, 17.47], [-4.74, 7.08, 17.26], [-1.23, 3.2, 17.36], [-1.55, 5.78, 17.83], [1.91, 2.67, 17.62], [3.1, 7.3, 17.69], [6.65, 3.53, 18.08], [-1.0, 7.17, 18.5], [2.62, 3.85, 18.46], [3.81, 8.57, 18.38], [7.31, 4.9, 18.58], [-2.2, 7.88, 19.3], [1.43, 4.7, 19.13], [9.32, 2.44, 19.02], [6.16, 5.94, 18.97], [0.26, 6.96, 19.47], [3.56, 3.3, 19.64], [4.8, 8.09, 19.55], [-1.12, 2.34, 19.85], [1.05, 5.79, 20.26], [4.36, 2.11, 20.37], [5.69, 6.91, 20.18], [9.1, 3.35, 20.34], [5.82, 2.61, 20.81], [2.37, 6.3, 21.03], [1.18, 1.34, 20.88], [-2.45, 5.28, 20.88], [0.09, 5.16, 21.37], [3.57, 1.63, 21.69], [4.9, 6.0, 21.22], [8.28, 2.66, 21.54], [-2.92, 5.52, 1.05], [2.51, 0.87, 1.04], [1.16, 3.21, 1.11], [-0.22, 5.52, 1.03], [-1.55, 7.84, 1.11], [3.82, 3.2, 1.03], [2.48, 5.52, 1.11], [1.15, 7.86, 1.04], [6.52, 3.21, 1.03], [5.14, 5.53, 1.04], [3.84, 7.86, 1.06], [-0.19, 0.85, 1.1], [-1.56, 3.2, 1.1], [-1.56, 4.72, 3.27], [-2.88, 7.06, 3.28], [2.49, 2.4, 3.25], [1.14, 4.74, 3.26], [-0.21, 7.05, 3.25], [5.18, 2.4, 3.27], [3.83, 4.73, 3.25], [2.48, 7.05, 3.28], [7.86, 2.4, 3.24], [6.52, 4.72, 3.26], [-4.24, 4.74, 3.23], [-5.58, 7.06, 3.25], [-0.2, 2.4, 3.26], [-0.21, 3.96, 5.44], [-1.55, 6.28, 5.45], [3.83, 1.63, 5.46], [2.48, 3.96, 5.45], [1.15, 6.29, 5.46], [6.51, 1.63, 5.45], [5.17, 3.96, 5.45], [3.82, 6.28, 5.46], [2.48, 8.61, 5.45], [7.86, 3.95, 5.44], [-2.9, 3.95, 5.44], [-4.24, 6.28, 5.46], [1.14, 1.63, 5.45], [1.13, 3.19, 7.64], [-0.19, 5.51, 7.62], [-1.55, 7.83, 7.65], [3.81, 3.19, 7.66], [2.48, 5.51, 7.68], [1.15, 7.84, 7.65], [6.52, 3.18, 7.65], [5.17, 5.52, 7.63], [3.82, 7.84, 7.66], [-0.2, 0.85, 7.64], [-1.54, 3.18, 7.62], [-2.9, 5.5, 7.63], [2.47, 0.86, 7.65], [2.48, 2.4, 9.85], [1.15, 4.73, 9.88], [-0.21, 7.04, 9.79], [5.17, 2.41, 9.78], [3.79, 4.73, 9.85], [2.48, 7.04, 9.92], [7.86, 2.37, 9.87], [6.5, 4.7, 9.83], [5.16, 7.06, 9.81], [-5.58, 7.04, 9.88], [-0.22, 2.39, 9.8], [-1.58, 4.7, 9.79], [-2.91, 7.05, 9.8], [3.82, 1.61, 11.91], [2.44, 4.02, 12.18], [1.08, 6.34, 12.05], [6.49, 1.64, 11.96], [5.18, 3.95, 11.93], [3.86, 6.32, 12.02], [2.51, 8.62, 12.04], [7.83, 3.94, 12.0], [-2.88, 3.95, 11.93], [-4.22, 6.32, 12.08], [1.14, 1.64, 11.96], [-0.25, 3.95, 11.92], [-1.56, 6.23, 11.88], [-1.61, 6.5, 14.33], [0.19, 2.88, 14.02]], "top_of_the_easiest_route_A": [[6.76, 2.8, 22.11], [3.54, 5.82, 22.06], [2.09, 1.31, 22.21], [-1.37, 5.14, 22.06], [6.55, 1.61, 23.21], [3.37, 4.38, 22.75], [-4.51, 6.91, 23.08], [-1.42, 3.8, 22.94], [-1.53, 6.42, 23.09], [1.36, 2.38, 23.24], [3.61, 6.9, 23.31], [6.4, 4.16, 22.87], [-2.98, 6.44, 24.56], [2.43, 1.87, 24.94], [1.06, 4.14, 24.84], [-0.33, 6.39, 24.82], [5.12, 1.81, 24.82], [3.71, 4.15, 24.73], [2.33, 6.46, 24.86], [1.05, 8.77, 24.84], [6.4, 4.16, 24.82], [5.03, 6.44, 24.83], [3.72, 8.83, 24.82], [-0.25, 1.8, 24.83], [-1.66, 4.07, 24.86], [4.57, 1.56, 13.8], [0.64, 5.12, 13.71], [9.44, 1.79, 13.98], [5.51, 5.87, 13.59], [-0.1, 7.41, 14.74], [3.84, 3.9, 14.57], [-3.92, 6.12, 14.16], [8.16, 4.15, 14.01], [0.71, 6.1, 15.06], [4.43, 2.55, 15.11], [-3.74, 4.61, 14.79], [9.07, 3.11, 14.85], [5.84, 2.94, 15.74], [2.31, 6.21, 15.37], [1.02, 1.58, 15.38], [-2.19, 4.82, 15.41], [0.23, 5.12, 16.27], [3.56, 1.65, 16.15], [4.8, 6.46, 16.05], [8.37, 2.59, 16.23], [6.89, 2.49, 16.86], [3.34, 6.1, 16.63], [2.02, 1.44, 16.64], [-1.25, 4.76, 16.78], [-0.21, 8.01, 17.41], [3.28, 4.65, 17.33], [-4.86, 6.96, 17.3], [-1.3, 3.28, 17.36], [-1.65, 5.88, 17.88], [1.75, 2.56, 17.78], [2.99, 7.19, 17.76], [6.72, 3.51, 18.1], [-0.99, 7.21, 18.56], [2.48, 3.82, 18.47], [3.71, 8.47, 18.43], [7.32, 4.91, 18.6], [-2.21, 8.03, 19.22], [1.33, 4.71, 19.14], [9.24, 2.36, 19.08], [6.12, 5.9, 19.0], [0.13, 6.94, 19.69], [3.52, 3.4, 19.63], [4.74, 8.03, 19.58], [-1.08, 2.35, 19.84], [1.02, 5.76, 20.33], [4.33, 2.2, 20.35], [5.69, 6.89, 20.19], [9.09, 3.34, 20.35], [5.79, 2.67, 20.82], [2.38, 6.28, 21.02], [1.17, 1.32, 20.88], [-2.43, 5.27, 20.86], [0.13, 5.1, 21.47], [3.56, 1.66, 21.66], [4.93, 6.0, 21.28], [8.28, 2.67, 21.56], [-2.91, 5.52, 1.04], [2.52, 0.87, 1.03], [1.17, 3.21, 1.1], [-0.2, 5.52, 1.03], [-1.53, 7.84, 1.11], [3.84, 3.2, 1.03], [2.49, 5.52, 1.11], [1.17, 7.87, 1.04], [6.53, 3.21, 1.03], [5.15, 5.53, 1.04], [3.86, 7.86, 1.05], [-0.18, 0.85, 1.1], [-1.55, 3.2, 1.1], [-1.53, 4.73, 3.26], [-2.86, 7.06, 3.26], [2.51, 2.4, 3.24], [1.17, 4.74, 3.26], [-0.18, 7.05, 3.24], [5.2, 2.4, 3.26], [3.86, 4.73, 3.24], [2.51, 7.06, 3.28], [7.88, 2.4, 3.23], [6.55, 4.73, 3.25], [-4.21, 4.74, 3.22], [-5.55, 7.06, 3.24], [-0.18, 2.41, 3.26], [-0.17, 3.96, 5.44], [-1.51, 6.28, 5.44], [3.87, 1.63, 5.45], [2.52, 3.95, 5.44], [1.18, 6.29, 5.44], [6.55, 1.64, 5.44], [5.21, 3.96, 5.44], [3.87, 6.28, 5.44], [2.52, 8.61, 5.45], [7.9, 3.96, 5.45], [-2.86, 3.96, 5.43], [-4.2, 6.28, 5.43], [1.18, 1.62, 5.44], [1.18, 3.19, 7.62], [-0.14, 5.53, 7.61], [-1.49, 7.84, 7.65], [3.88, 3.18, 7.64], [2.54, 5.52, 7.64], [1.2, 7.85, 7.64], [6.57, 3.18, 7.64], [5.23, 5.52, 7.6], [3.88, 7.84, 7.65], [-0.16, 0.86, 7.64], [-1.49, 3.18, 7.65], [-2.83, 5.51, 7.63], [2.53, 0.85, 7.62], [2.55, 2.38, 9.79], [1.2, 4.74, 9.76], [-0.14, 7.06, 9.82], [5.25, 2.42, 9.82], [3.92, 4.75, 9.76], [2.55, 7.06, 9.89], [7.93, 2.4, 9.87], [6.6, 4.73, 9.81], [5.24, 7.07, 9.78], [-5.52, 7.05, 9.85], [-0.15, 2.41, 9.85], [-1.49, 4.73, 9.82], [-2.84, 7.05, 9.8], [3.89, 1.67, 11.91], [2.59, 3.95, 11.83], [1.21, 6.26, 11.95], [6.58, 1.63, 11.99], [5.26, 3.96, 11.94], [3.93, 6.29, 11.98], [2.56, 8.62, 12.04], [7.95, 3.98, 12.05], [-2.8, 3.97, 11.92], [-4.18, 6.3, 12.04], [1.25, 1.66, 11.95], [-0.12, 3.97, 11.96], [-1.51, 6.29, 11.97], [-1.99, 6.71, 14.43], [2.2, 4.24, 14.09]]}, "run_times": ["search for forms and paths on the learned potential PET-MAD, 30 runs (107 to 161 atoms): 2 to 2,981 s each on 8 vCPUs (AMD EPYC, Intel Xeon).", "search for forms and paths on the learned potential PET-MAD, 4 runs (159 to 161 atoms): 4 to 12,091 s each on 16 vCPUs (AMD EPYC, Intel Xeon).", "force constants on the learned potential PET-MAD, from which DFT's optimiser starts, 64 runs (159 to 161 atoms): 41 to 184 s each on 8 vCPUs (AMD EPYC, Intel Xeon).", "r²SCAN relaxations of forms, paths and saddles in the DFT code, 75 runs (159 to 161 atoms): 46 to 1,220 s each on one H100.", "r²SCAN single point, with a search for lower electronic states, in the DFT code, 21 runs (107 to 161 atoms): 38 to 119 s each on one H100.", "PBEsol stresses of the perfect crystal, for its lattice, in the DFT code (1 atoms): 6 s on 16 vCPUs (AMD EPYC).", "PBEsol single point, with a search for lower electronic states, in the DFT code, 12 runs (107 to 161 atoms): 22 to 37 s each on one H100.", "RPBE stresses of the perfect crystal, for its lattice, in the DFT code (1 atoms): 5 s on 16 vCPUs (AMD EPYC).", "RPBE single point, with a search for lower electronic states, in the DFT code, 11 runs (107 to 161 atoms): 24 to 46 s each on one H100.", "RPBE single point, with a search for lower electronic states, in the DFT code (160 atoms): 27 s on one H200.", "r²SCAN relaxations of forms, paths and saddles in the DFT code, 6 runs (107 to 108 atoms): 635 to 1,318 s each on 16 vCPUs (AMD EPYC, AMD EPYC 9755, Intel Xeon, Intel Xeon 6975P-C).", "r²SCAN single point, with a search for lower electronic states, in the DFT code (108 atoms): 37 s on one H200."]}